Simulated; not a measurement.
{"formula": "Ni4ZnAl5", "space_group": "P4/mmm", "property": "electric field gradients and quadrupole couplings", "method": {"name": "r²SCAN", "program": "our DFT code", "known_error": "In our tests on 74 crystals, 83 quadrupole couplings of various elements lay typically 10% from the measured ones, and within 25% four times in five, though small ones can be far off."}, "notes": ["The gradients are for atoms at rest. Vzz is the tensor's principal value of largest size. A coupling is the size of eQVzz/h, for the isotope's tabulated quadrupole moment Q (Stone, IAEA, INDC(NDS)-0833, 2021). A site's number counts its element's sites in the structure's order."], "caution": "Some of these results are doubtful; see the notes after them.", "values": {"sites": {"Ni1": {"Vzz_1e21_V_per_m2": 0.44, "asymmetry": 0.0, "isotope": "61Ni", "quadrupole_coupling_size_MHz": 1.73, "highest_NQR_line_MHz": 0.863}, "Ni2": {"Vzz_1e21_V_per_m2": -0.26, "asymmetry": 0.0, "isotope": "61Ni", "quadrupole_coupling_size_MHz": 1.03, "highest_NQR_line_MHz": 0.515}, "Zn": {"Vzz_1e21_V_per_m2": -0.23, "asymmetry": 0.0, "isotope": "67Zn", "quadrupole_coupling_size_MHz": 0.669, "highest_NQR_line_MHz": 0.201}, "Al1": {"Vzz_1e21_V_per_m2": 0.07, "asymmetry": 0.0, "Vzz_axis": "along c", "isotope": "27Al", "quadrupole_coupling_size_MHz": 0.231, "highest_NQR_line_MHz": 0.069}, "Al2": {"Vzz_1e21_V_per_m2": 0.79, "asymmetry": 0.0, "Vzz_axis": "along c", "isotope": "27Al", "quadrupole_coupling_size_MHz": 2.8, "highest_NQR_line_MHz": 0.839}, "Al3": {"Vzz_1e21_V_per_m2": 0.11, "asymmetry": 0.0, "Vzz_axis": "along c", "isotope": "27Al", "quadrupole_coupling_size_MHz": 0.407, "highest_NQR_line_MHz": 0.122}}}, "structure": {"cell": {"a": 2.885, "c": 14.826}, "sites": [["Ni", "2g", 0, 0, 0.2094], ["Ni", "2g", 0, 0, 0.4042], ["Zn", "1a", 0, 0, 0], ["Al", "1d", 0.5, 0.5, 0.5], ["Al", "2h", 0.5, 0.5, 0.1191], ["Al", "2h", 0.5, 0.5, 0.309]], "relaxed_in": "r²SCAN", "starting_structure": "a calculated one from the Alexandria database"}, "ground_state": {"method": "r²SCAN", "program": "our DFT code", "energy_above_hull_meV_per_atom": 83, "magnetic_order": "none"}, "notes_on_the_results": {"notes": ["At Al3, a coarser mesh of k-points changes the gradient by 5%.", "By Löwdin's projections, Al1's p orbital along the axis of Vzz holds 0.82 electrons, and the two across it 0.83 each on average; Al2's p orbital along the axis of Vzz holds 0.91 electrons, and the two across it 0.87 each on average; Al3's p orbital along the axis of Vzz holds 0.81 electrons, and the two across it 0.83 each on average. These counts move charge from anions to cations, so they compare only between sites with like neighbours, and to about 0.03 electron. In our tests an imbalance of under 0.2 electron followed the gradient poorly.", "The gradient at Ni1 and Ni2 is less sure than the known error says. In our repeats of gradients over 0.3 × 10²¹ V/m² that passed our other checks, our DFT code's and VASP's sizes differed by over a quarter at 17 of 48 sites of Ni and 12 of 44 of Ir, against 4% of all others.", "At Ni1, Ni2 and Zn, a coarser mesh of k-points may change the gradient by up to a quarter, or by 0.04 × 10²¹ V/m² where it is small."]}, "run_times": {"this_property": ["Our DFT code, r²SCAN single point with electric field gradients (10 atoms, 3,136 k-points): 14 s on 16 vCPUs (AMD EPYC).", "Our DFT code, r²SCAN single point with electric field gradients (10 atoms, 1,452 k-points): 37 s on 4 vCPUs (Intel Xeon).", "Our DFT code, r²SCAN single point (10 atoms, 864 k-points): 32 s on 4 vCPUs (Intel Xeon).", "Together these used 8.3 vCPU-minutes."]}}